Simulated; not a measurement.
{"formula": "SrBi2Nb2O9", "space_group": "Cmc2_1", "property": "point defect", "of": {"defect": "W on Nb's site"}, "method": {"name": "HSE06 supercell at one k-point, with the atoms held where r²SCAN left them after a search in PBEsol, and corrected for its size", "program": "VASP 6.6.1, with our DFT code for the band gap and the permittivities, and pydefect 0.10.1 for the correction"}, "notes": ["Charges from +1 to −1 were calculated, in a supercell of 112 atoms whose images lie 11.2 Å apart. There, at one mean-value k-point, away from Γ, VASP relaxed eleven defect structures with PBEsol, and then, with r²SCAN, the best at each charge that the defect held. A relaxation stops, often at its first step in the second functional, once it is predicted to gain under 4 meV more in the first or 8 meV in the second, and that gain is counted. One that runs out of steps may have up to 50 meV left. The size correction (after Kumagai and Oba) uses a static permittivity of 49 to 185 by axis.", "Each charge's spin was chosen at a k-point that splits degenerate levels, and in PBEsol unless another came close there, so a higher one may be the true one. Only the nearest neighbours are listed, so longer bonds may be left out.", "In such a compound of Bi and Nb, HSE06's gap may be too wide as well as too narrow, and the levels' depths err with it.", "Spin–orbit coupling is left out, though it is strong in the 5d shell of W, so any level or spin that involves that shell is less sure."], "caution": "Some of these results are doubtful; see the notes after them.", "structure": {"cell": {"a": 24.981, "b": 5.573, "c": 5.591}, "sites": [["Sr", "4a", 0, 0.25, 0], ["Bi", "8b", 0.1998, 0.2188, 0.078], ["Nb", "8b", 0.0835, 0.2504, 0.4966], ["O", "4a", 0, 0.297, 0.4636], ["O", "8b", 0.0675, 0.0188, 0.7378], ["O", "8b", 0.0847, 0.4754, 0.1987], ["O", "8b", 0.1567, 0.1833, 0.4613], ["O", "8b", 0.2501, 0.479, 0.2829]], "relaxed_in": "r²SCAN", "starting_structure": "a calculated one from the Materials Project"}, "values": {"host_band_gap_eV": 3.64, "stable_charges": null, "transition_levels": null}, "ground_state": {"method": "r²SCAN", "program": "our DFT code", "energy_above_hull_meV_per_atom": 0, "magnetic_order": "none"}, "notes_on_the_results": {"notes": ["VASP then ran HSE06 on two of the defect's structures and on the perfect cell, with the atoms held. Those are the states that were stable in r²SCAN or might become so, with any other spin that lay lowest in PBEsol but that neither of the two could hold, and the hybrid hasn't tested any other charge. The valence-band top is the perfect cell's highest level, moved by r²SCAN's step from its k-point to the true top, and the gap of 3.6 eV is HSE06's by our DFT code. These values leave out spin–orbit coupling, which widens the ground state's gap by 0.02 eV.", "A charge of −1 isn't counted, since its last carriers are probably the band's own, which only so small a cell holds near the defect.", "As the Fermi level rises through the gap, the defect's charge seems to go from +1 to −1. (+1/−1) isn't settled: at a charge of 0, the search for a trapped electron found only one that has at most a quarter of its orbital on any one atom, and whose depth this method can't give. Such a carrier can still be a small polaron that one atom shares with its neighbours. By r²SCAN or r²SCAN+rVV10, with the self-interaction taken out, most that we examined had over two thirds of their orbital on seven atoms. Whatever that state's energy, the charges +1 and −1 cross 3.12 eV above the valence-band top and 0.52 eV below the conduction-band bottom, so the donor level is at least that deep. The charge of −1 may not be stable at all, since the state at a charge of 0 may lie lower.", "Counting from the valence-band top, the study from r²SCAN's energies, in the same gap, has (+1/−1) unsettled at 3.35 eV. Not all of that study's levels are settled.", "At a charge of +1, it has 6 O at 1.83 to 2.06 Å, where Nb had 6 O at 1.88 to 2.12 Å. At a charge of −1, it has 6 O at 1.83 to 2.04 Å, where Nb had 6 O at 1.88 to 2.12 Å.", "At a charge of −1 a carrier has a wide orbital, which in so small a cell gains up to 0.08 eV too much by exchange with itself, so it may be bound that much less.", "Where W has a partly filled d or f shell, its levels are less sure, since its structures and spins come from semilocal functionals, and a hybrid too can misplace such a shell. At a charge of −1 the extra electrons spread widely from each of the search's usual starting structures that settled in PBEsol, whose conduction band lies too low. So four distorted starting structures were relaxed again at a k-point where that band lies 0.33 eV higher. None gave a settled structure with those electrons localised in the gap. A DX centre isn't ruled out.", "The remaining notes are on the crystal's structure and ground state.", "Without spin–orbit coupling, a wide gap in r²SCAN of an oxide of Bi is typically within about 10% of the measured edge of absorption."], "on_the_method": {"known_error": "Twenty donors' levels were 0.13 eV from measured ones on average, but the eight deeper than 0.1 eV were 0.3 off and the worst 1.2."}}, "run_times": {"this_property": ["Our DFT code, r²SCAN single point (28 atoms, 36 k-points): 16 s on 4 vCPUs (Intel Xeon 6975P-C).", "Our DFT code, HSE06 single point (28 atoms, 36 k-points): 2.2 min on 16 vCPUs (AMD EPYC).", "Our DFT code, HSE06 single point with band energies (28 atoms, 36 k-points, bands at 1 k-point): 3.3 min on 16 vCPUs (AMD EPYC).", "Our DFT code, r²SCAN single point with band energies (28 atoms, 72 k-points, bands at 4 k-points): 15 s on 16 vCPUs (AMD EPYC).", "Our DFT code, r²SCAN DFPT Γ-point phonons, permittivity and Born charges with their ground state (28 atoms, 48 k-points, further k-points of its own for the field's response): 3.0 min on 16 vCPUs (AMD EPYC).", "pydefect, finite-size charge corrections, 18 runs: 3 to 4 s each on 4 vCPUs (AMD EPYC), summing to 57 s.", "Its runs, timed or not, include those on the perfect crystal, and the semilocal search for the defect's structures."]}}